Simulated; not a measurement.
{"fragment": "CH2", "formula": "CH2", "covered_by": "hfac*, 2 in the cell, or 1.3 a nm²", "abbreviations": {"hfac": "hexafluoroacetylacetonate, C5HO2F6"}, "face": "Rh(111)", "about": "Part of a network of reactions for the thermal atomic layer deposition of Rh on itself. The slab was cut from the crystal at rev-vdW-DF2's lattice (a = 3.811 Å), and is 6.6 Å thick, with its lowest 50% of atoms held. In rev-vdW-DF2's tests of this slab with Cl, CO and an adatom, a finer k-mesh than the energies' moved an energy of adsorption by up to 0.01 eV (0.6%), a wider cell (where the site was the same) by 0.04 eV (2.1%), and more held layers by 0.06 eV (3.0%), where the percentages are of those energies' mean size. The clean slab has no moment in rev-vdW-DF2, but r²SCAN+rVV10 has a magnetic state that is 3 meV an atom lower, which isn't used.", "method": "Plane-wave PAW DFT in our DFT code. rev-vdW-DF2 made the structures and vibrations, from starts that learned potentials proposed, and r²SCAN+rVV10, optB88-vdW and RPBE are single points on those structures. optB88-vdW is close kin to rev-vdW-DF2, so their agreement shows little. RPBE has no dispersion, so it binds large fragments too weakly, to the slab and to each other. A star marks what is adsorbed. Energies are electronic, with no zero-point energy unless they say so. PET-MAD ran with D3 dispersion. The slab is Rh100, with its lowest 50 atoms held, in a cell of 1.57 nm² by 25 Å, with a dipole correction. Its k-mesh is 2×2 shifted for structures and 3×3 for energies, which are extrapolated from a Gaussian smearing of 0.2 eV. Each energy had a search for lower electronic states. rev-vdW-DF2's also tested for a magnet, and the other methods have spin only where it found one. In a bond or a structure the slab's atoms are marked (s) and the layer's (l), and z is from the slab's highest atom under the layer alone. Atoms count as bonded within 1.22 times the sum of their covalent radii plus 0.1 Å, and hollows of different stacking aren't told apart. Wavenumbers are with the slab held still, so by the reduced mass the stretch of a bond to one of its atoms is too low, by up to about half where that atom is much the lighter. The layer is held still too, so the stretch of a heavy atom's bond to one of its light atoms can be several times too low. The layer's copies are spectators, and whatever the equation names is added to them. Every structure has that same count, which stay whole on the slab but are arranged anew, and its energy is taken against the layer alone, as its own search arranged it, which needn't be the lowest way. What is added can squeeze the spectators into the rest of a small cell, which can cost more than on a wide face at this coverage. Only a metal atom that is added, bare or in a complex, may bond to spectators, and not if one of its ligands is their like. Any other bond to one counts as another species, and so as another step. Whether such a layer would form, or last at a process's temperature, isn't tested here.", "the_layer_alone_in_rev-vdW-DF2": {"copies_by_their_bonds": {"C to 1 Rh (×3); O to 1 Rh; O to 2 Rh": 2}}, "known_errors": ["Against 9 binding energies of H, O and small molecules on Ru, Rh and Ir, derived from measurements, the mean absolute error was 0.33 eV (29% of the mean size) in rev-vdW-DF2, 0.49 (43%) in r²SCAN+rVV10, 0.33 (29%) in optB88-vdW and 0.29 (25%) in RPBE. In rev-vdW-DF2, all of them were too strong. RPBE's error is mostly that of NH₃ and two alkanes, which it binds too weakly or not at all. In rev-vdW-DF2, 7 differences between them of over 0.2 eV (0.61 on average) were 25% off, and 100% had the right sign. So rev-vdW-DF2 missed our pass mark (0.2 eV and 25%, with differences under 50% off and 85% right in sign). Trends between faces are barely tested. No measured case had a halogen, a precursor or a large ligand, or was on Mo or a compound.", "That check is of clean faces. Among spectators only two values were checked, water's binding among O on Ru and CO's barrier to burning among O on Rh (with 0.44 of a layer, against the measured 0.5), and the mean absolute error was 0.18 eV (20% of the mean size) in rev-vdW-DF2, 0.33 (37%) in r²SCAN+rVV10, 0.18 (21%) in optB88-vdW and 0.27 (30%) in RPBE. These are too few for a pass.", "A lower arrangement may exist. A fragment that is no step's reactant has seldom had such a start.", "Of 161 random states and tops on covered faces, a search twice as long from another seed found one lower by over 0.1 eV for 29 (18%), by 1.12 eV at most, and only a higher one for 25. It found one for 1 of the 2 that had none.", "In 14 random cases with no spin in the narrower cells, VASP's r²SCAN+rVV10 gave the saddles' heights over their two ends within 0.008 eV of this program's on average (1.0% of their mean size), and 0.04 eV at worst."], "search": "The learned potential PET-MAD relaxed 73 starts, and then 32 changes to the lowest. Some were set aside, as it bonded to a spectator (6 starts). Another learned potential relaxed the lowest again. DFT relaxed 4 of the proposed structures.", "reaction": "CH4(g) → CH2* + H2(g)", "its_energy_eV": {"covered": {"rev-vdW-DF2": 0.65, "r²SCAN+rVV10": 0.62, "optB88-vdW": 0.73, "RPBE": 1.22, "range": "0.60 eV, 75% of their mean size (0.11 eV without RPBE)", "signs": "agree"}, "clean": {"rev-vdW-DF2": 0.66, "r²SCAN+rVV10": 0.62, "optB88-vdW": 0.75, "RPBE": 1.19}}, "rise_from_the_clean_face_eV": {"rev-vdW-DF2": -0.01, "r²SCAN+rVV10": 0.01, "optB88-vdW": -0.03, "RPBE": 0.03, "range": "0.06 eV, of values near zero (0.04 eV without RPBE)", "signs": "too near zero to tell"}, "in_rev-vdW-DF2": {"bonded": "C to 3 Rh; H to 1 Rh", "bonded_on_the_clean_face": "C to 3 Rh; H to 1 Rh", "bonds_to_the_slab_Å": {"C1–Rh(s)": [2.02, 2.02, 2.18], "H3–Rh(s)": [1.84]}, "own_bonds_Å": {"C1–H2": 1.1, "C1–H3": 1.19}, "bader_charge_e": -0.22, "bader_charges_e": {"C1": -0.37, "H2": 0.12, "H3": 0.02}, "work_function_eV": {"the_layer_alone": 5.93, "with_it": 5.81}, "wavenumbers_cm-1": "261 341 402 518 604 705 1441 2118 2956", "to_the_nearest_spectators_Å": ["H2–F(l) 2.62", "C1–F(l) 3.87"], "structure_Å": "C1 0.00 0.00 1.20; H2 0.05 0.54 2.16; H3 -0.04 -1.13 1.58; Rh(s) -1.35 0.67 -0.14; Rh(s) 0.01 -1.69 -0.17; Rh(s) 1.35 0.64 -0.16; F(l) -0.22 3.12 2.55; F(l) -3.44 -1.12 2.56"}, "notes": ["Some of the clean face's values are from a cell of another width."], "run_times": ["a search for a fragment's layers with the learned potential PET-MAD (184 atoms): 4,902 s on 16 vCPUs (AMD EPYC).", "anneals by molecular dynamics, and relaxations with a learned potential, and not DFT (128 atoms): 99 s on one shared H100.", "relaxations with a learned potential, and not DFT, 2 runs (128 to 131 atoms): 1 to 2 s each on one shared H100.", "rev-vdW-DF2 relaxation of a slab in our DFT code, 8 runs (128 to 131 atoms): 201 to 747 s each on 16 vCPUs (AMD EPYC, Intel Xeon).", "rev-vdW-DF2 single point on a slab in our DFT code, with a search for lower electronic states, 4 runs (128 to 131 atoms): 104 to 2,424 s each on 16 vCPUs (AMD EPYC, Intel Xeon).", "a search for a fragment's poses with the learned potential PET-MAD (103 atoms): 227 s on 16 vCPUs (Intel Xeon).", "a search for a fragment's poses among spectators with the learned potential PET-MAD (131 atoms): 355 s on 16 vCPUs (AMD EPYC).", "r²SCAN+rVV10 single point on a slab in our DFT code, with a search for lower electronic states, 2 runs (128 to 131 atoms): 418 to 762 s each on 16 vCPUs (AMD EPYC, Intel Xeon).", "optB88-vdW single point on a slab in our DFT code, with a search for lower electronic states, 2 runs (128 to 131 atoms): 324 to 548 s each on 16 vCPUs (Intel Xeon).", "RPBE single point on a slab in our DFT code, with a search for lower electronic states, 2 runs (128 to 131 atoms): 91 to 100 s each on 16 vCPUs (AMD EPYC).", "rev-vdW-DF2 force constants of an adsorbate by finite differences in our DFT code (131 atoms): 1,672 s on 16 vCPUs (Intel Xeon)."]}